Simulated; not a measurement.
{"formula": "NbWSe4", "space_group": "P-6m2", "property": "band gap", "method": {"name": "HSE06, without phonons or spin–orbit coupling", "program": "dft", "known_error": "In our tests HSE06 left no gap in two magnets that are measured to have one of about 1 eV or more."}, "notes": ["The calculation keeps the crystal's symmetry, so it could miss a gap that needs orbitals or charges to order, or atoms to pair.", "Spin–orbit coupling, which is left out, can open a gap in a partly filled 4d or 5d shell.", "An atomic sphere holds only a third to three quarters of a 4d or 5d ion's spin.", "The remaining notes are on the crystal's structure and ground state.", "r²SCAN+rVV10 can give a metal moments that are too large, or that the real one lacks, and can choose the wrong order."], "caution": "The crystal's structure or ground state is in some doubt; see the notes after the results.", "structure": {"cell": {"a": 3.38, "c": 13.05}, "sites": [["Nb", "1a", 0, 0, 0], ["W", "1d", "1/3", "2/3", 0.5], ["Se", "2g", 0, 0, 0.3746], ["Se", "2h", "1/3", "2/3", 0.1301]], "relaxed_in": "r²SCAN+rVV10", "starting_structure": "a calculated one from the Materials Project"}, "values": {"band_gap_eV": 0.0, "sizes_of_the_largest_moments_within_atomic_spheres_μB": {"Nb": 0.55}}, "ground_state": {"method": "r²SCAN+rVV10", "program": "dft", "energy_above_hull_meV_per_atom": 18, "band_gap_eV": 0.0, "band_gap_with_spin_orbit_eV": 0.0, "magnetic_order": "antiferromagnetic"}, "notes_on_the_results": {"notes": ["The bands touch, cross or nearly do, so any gap is under 0.05 eV.", "The band edges aren't followed once the gap has closed, so how far the bands overlap or have crossed is unknown.", "The remaining notes are on the crystal's structure and ground state.", "In its magnetic order, a distortion shifts atoms by up to 0.01 Å, which is averaged out in the structure that is given.", "The ground state's bands, in r²SCAN+rVV10, touch or overlap only slightly, and that functional can close a real gap."]}, "run_times": {"this_property": ["HSE06 single point with band energies (24 atoms, 32 k-points, bands at 4 k-points, spin-polarised): 12 min on 32 vCPUs (AMD EPYC).", "PBEsol+U single point (24 atoms, 6 k-points, spin-polarised): 49 s on 4 vCPUs (Intel Xeon).", "HSE06 single point (24 atoms, 32 k-points, spin-polarised): 12 min on 32 vCPUs (AMD EPYC).", "Together these used 13 vCPU-hours."]}}